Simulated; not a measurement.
{"formula": "K3Nb2AsSe11", "space_group": "Cc", "property": "refractive index and optical absorption", "method": {"name": "r²SCAN+rVV10 by independent particles, moved to HSE06's gap, without excitons, local fields, phonons or spin–orbit coupling", "program": "dft", "known_error": "In our tests on 54 crystals with direct gaps over 1.2 eV, it missed the refractive index measured below the gap by 3% on average, while Abbe numbers were about a quarter too high, and absorption near the edge was often only half the measured."}, "notes": ["The onsets share the error of HSE06's gap. In our tests on 150 semiconductors to which it gave 1 to 4 eV, HSE06 missed the measured gap by 0.3 eV on average, and was up to about 1 eV too narrow in ionic ones.", "Coordinates of k are in the reciprocal axes of the conventional cell.", "The remaining notes are on the crystal's structure and ground state.", "The gap in r²SCAN+rVV10 is typically 20 to 30% too narrow, by our tests."], "caution": "Some of these results are doubtful; see the notes after them.", "structure": {"cell": {"a": 14.928, "b": 12.868, "c": 9.944, "beta": 100.68}, "sites": [["K", "4a", 0, 0.0687, 0], ["K", "4a", 0.1174, 0.4192, 0.7527], ["K", "4a", 0.2453, 0.0758, 0.6643], ["Nb", "4a", 0.1996, 0.2265, 0.2715], ["Nb", "4a", 0.3851, 0.2927, 0.0865], ["As", "4a", 0.4619, 0.1501, 0.8164], ["Se", "4a", 0.0391, 0.1704, 0.6717], ["Se", "4a", 0.0881, 0.3115, 0.0707], ["Se", "4a", 0.1184, 0.3494, 0.4265], ["Se", "4a", 0.127, 0.0751, 0.3305], ["Se", "4a", 0.2031, 0.2017, 0.0107], ["Se", "4a", 0.2995, 0.4658, 0.0251], ["Se", "4a", 0.3088, 0.4064, 0.2503], ["Se", "4a", 0.3334, 0.2465, 0.4824], ["Se", "4a", 0.3695, 0.1548, 0.293], ["Se", "4a", 0.393, 0.3168, 0.8251], ["Se", "4a", 0.3957, 0.0916, 0.0096]], "relaxed_in": "r²SCAN+rVV10", "starting_structure": "a measured one from the Crystallography Open Database"}, "values": {"refractive_index_at_long_wavelengths": 2.79, "electronic_permittivity": 7.78, "refractive_index_at_589_nm": 3.37, "refractive_index_at_589_nm_by_polarisation": {"along b": 3.15, "at 50° from a": 3.35, "at 39° from c": 3.67}, "birefringence_at_long_wavelengths": 0.385, "birefringence_at_589_nm": 0.513, "abbe_number": null, "onset_of_direct_absorption_at_1_per_μm_eV": 2.01, "onset_above_band_gap_eV": 0.06, "onset_of_direct_absorption_at_10_per_μm_eV": 2.06, "direct_absorption_at_589_nm_per_μm": 11, "efficiency_of_an_ideal_solar_cell_0.5_μm_thick_by_direct_absorption_percent": 21.8}, "ground_state": {"method": "r²SCAN+rVV10", "program": "dft", "energy_above_hull_meV_per_atom": 0, "magnetic_order": "none"}, "notes_on_the_results": {"notes": ["Every transition is moved up by 0.51 eV, which makes the least direct gap 2.01 eV, as in HSE06. The band gap in HSE06 is 1.95 eV, and without phonons nothing is absorbed between the two.", "The transition across r²SCAN+rVV10's least direct gap, at a point near k = (0.76, 0.06, −0.59), is weak: its Kane energy 2|p|²/m is 0.26 eV, as a mean over polarisations. That is summed over the 2 transitions within about 0.03 eV of the lowest. The first transition at that point whose mean Kane energy is 1 eV or more lies 1.13 eV higher. But absorption is strong just above that gap, so the transition across the least direct gap doesn't describe the edge.", "The polarisations' onsets lie close together: their spread, from where one reaches 1 per μm to where all do, is 0.05 eV.", "Up to 9 eV, the mean ε₂, smoothed by 0.1 eV, has a peak of 8.5 at 4.8 eV.", "Light of 589 nm lies above the direct gap, so the index there is the real part of a complex one, which we haven't tested and which can change fast with the wavelength. The mean index rises by 0.1803 from 656 to 486 nm, for an Abbe number of 13.1, which doesn't count, since the crystal absorbs at or near those wavelengths.", "Sunlight (AM1.5G) offers 15.8 mA/cm² above the band gap of 1.95 eV, of which a film 500 nm thick on a mirror, with no reflection at its front, absorbs 14.4 by direct transitions. With only the radiative loss of a perfect absorber with that gap, a film's efficiency would be 21.8%."]}, "run_times": {"this_property": ["HSE06 single point with band energies (34 atoms, 9 k-points, bands at 9 k-points): 2.2 min on 32 vCPUs (AMD EPYC).", "r²SCAN+rVV10 single point with independent-particle optics, 2 runs (34 atoms, 24 k-points): 54 s (1 k-point for the optics, 72 empty bands) and 54 min (187 empty bands, k·p interpolation between the k-points) on 16 vCPUs.", "Together these used 16 vCPU-hours."]}}